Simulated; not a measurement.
{"formula": "ZnMoF6", "space_group": "C2/m", "property": "magnetic ground state among collinear orders", "method": {"name": "r²SCAN+U (U = 2.7 eV on Mo)", "program": "dft", "known_error": "On oxides and halides with a U in our tests, it told rightly whether a magnet has a net moment or is an antiferromagnet in 158 of 184, missed measured ordered moments by 0.3 μB on average, and gave an order to 10 of 11 that really have none. Its competing phases and elements may have used one too. Put on one zero, their energies agreed within 0.13 meV per atom in nine of ten, but about one magnetic run in fifty ended in another state."}, "notes": ["The moments are spins alone, and a site's is that within a sphere whose radius is about 0.4 of its atom's shortest bond. That holds only a third to three quarters of a 4d or 5d ion's spin.", "A label such as F1 counts that element's sites, in the structure's order.", "The gap in r²SCAN+U may be too narrow, but a U on Mo or W can also open a gap in a crystal that is really a metal.", "With a U, an order of the d orbitals can distort a crystal far more than it really does."], "caution": "Some of these results are doubtful; see the notes after them.", "values": {"magnetic_order": "ferromagnetic", "kind_of_order_is_decided_in_this_method": false, "net_moment_μB_per_formula_unit": 2.0, "magnetisation_T": 0.2, "site_moments_μB": {"Mo": 1.1, "F1": 0.04}, "list_of_orders": [{"order": "parallel spins", "energy_meV_per_magnetic_atom": 0}, {"order": "spins opposed in none of the Mo–Mo pairs at 5.36 Å and half at 5.39 Å", "energy_meV_per_magnetic_atom": 0.2}, {"order": "spins opposed in all of the Mo–Mo pairs at 5.36 Å and none at 5.39 Å", "energy_meV_per_magnetic_atom": 0.3}, {"order": "spins opposed in all of the Mo–Mo pairs at 5.36 Å and half at 5.39 Å", "energy_meV_per_magnetic_atom": 0.3}]}, "structure": {"cell": {"a": 9.192, "b": 5.623, "c": 5.355, "beta": 124.73}, "sites": [["Zn", "2a", 0, 0, 0], ["Mo", "2d", 0, 0.5, 0.5], ["F", "4i", 0.248, 0, 0.1296], ["F", "8j", 0.0586, 0.2558, 0.3147]], "relaxed_in": "r²SCAN+U (U = 2.7 eV on Mo)", "starting_structure": "a calculated one from the Open Quantum Materials Database"}, "ground_state": {"method": "r²SCAN+U", "program": "dft", "energy_above_hull_meV_per_atom": 0}, "notes_on_the_results": {"notes": ["By their coarse meshes of k-points, the list's energies can be several meV off.", "The lowest orders that were compared lie within 1 meV per magnetic atom of each other, so in this method the crystal would order only below about 10 K, if at all, unless other pairs of spins couple more strongly.", "The crystal's relaxation moved far from the starting structure.", "The crystal's relaxation began in space group Fm-3m with 8 atoms in the primitive cell, and didn't keep that symmetry.", "The magnetic order is undecided, since the lowest states are too close to rank with confidence. One of them has opposed spins and no net moment, and the values are for another.", "This is the lowest state found from seven collinear starts. The list's distances and energies, per Mo, are from rougher runs with fewer k-points, on the structure relaxed from parallel spins. With the full k-points, and relaxed only where that promised a gain, the best other state lies 0.2 meV per Mo higher. The gap depends on the order: in r²SCAN+U and on the same k-points, another state, with opposed spins and no net moment, has a gap that is 0.15 eV wider. The list leaves out further states, from +0.5 up.", "The electrons with a U may settle in several states, and this is the lowest that a search found in this cell. The orbitals with a U have less symmetry than the starting structure, and the atoms were free to follow. A run that starts from free atoms' orbitals, with high parallel spins, ends instead in a metal. That lies 70 meV per atom above the lowest state that a search of the orbitals finds, with both on a starting guess that a learned potential had relaxed and DFT hadn't."]}}